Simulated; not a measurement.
{"formula": "BaPd2Ge", "space_group": "R-3m", "property": "Bader charges", "method": {"name": "r²SCAN, with Bader's analysis of the density", "program": "our DFT code", "known_error": "In our tests on over 100 crystals, our DFT code's and VASP's mean charges of an element differed by 0.01 e in the median, and by about 0.3 e at most, in perchlorates, where our DFT code's match a calculation with all the electrons."}, "notes": ["A Bader charge is not an oxidation state: in a salt it's usually smaller, and in an alloy it also counts how the atoms share the space.", "Our own script averages the atoms' charges, and gives any maximum of the density on a bond between two like atoms of a non-metal or metalloid to those atoms.", "Electrons between the atoms, as in an electride, count as an atom's unless the density has a maximum there."], "values": {"mean_charges_e": {"Ba": 1.28, "Pd": -0.6, "Ge": -0.08}, "mean_basin_volumes_Å3": {"Ba": 28.1, "Pd": 22.3, "Ge": 21.2}}, "structure": {"cell": {"a": 4.401, "c": 16.798}, "sites": [["Ba", "3a", 0, 0, 0], ["Pd", "6c", 0, 0, 0.1962], ["Ge", "3b", 0, 0, 0.5]], "relaxed_in": "r²SCAN", "starting_structure": "a calculated one from the Alexandria database"}, "ground_state": {"method": "r²SCAN", "program": "our DFT code", "energy_above_hull_meV_per_atom": 55, "magnetic_order": "none"}, "notes_on_the_results": {"notes": ["The remaining notes are on the crystal's structure and ground state.", "Another structure of this formula, one from Alexandria in space group Pmmn, lies 31 meV per atom below the crystal."]}, "run_times": {"this_property": ["Our DFT code, r²SCAN single point with Bader charges (4 atoms, 2,560 k-points): 47 s on 4 vCPUs (Intel Xeon)."]}}